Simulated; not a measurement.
{"what": "The passage of one Cr atom through monolayer 1H-WSe₂ with O in place of one Se of the upper face.", "series": ["Metals through monolayer 1H-WSe₂ with O in place of one Se of the upper face (the metal changes)", "Cr through openings in monolayer 1H-WSe₂ (the opening changes)", "Cr through sheets with O in place of one chalcogen of the upper face (the sheet changes)"], "method": "Plane-wave PAW DFT in our DFT code, with a smooth cutoff about 540 eV, Gaussian smearing of 0.01 eV, a dipole correction and a search for lower electronic states at each minimum and top. Structures, and every value that names no other method, are from r²SCAN+rVV10 on Γ alone, at its own lattice constant. The values of HSE06+rVV10, rev-vdW-DF2, RPBE are single points at those structures, and not their own minima or saddles. HSE06's rVV10 has our DFT code's own fitted damping. RPBE has no dispersion. Each value under energies includes the change that r²SCAN+rVV10 gave on a Γ-centred 3×3 k-mesh. The periodic cell is neutral, with one guest, and the sheet free-standing, with no substrate, metal film or field. Energies are static, with no zero-point or thermal terms, and with collinear spin and no spin–orbit coupling.", "search": "The learned potential PET-MAD-S 1.6 proposed the structures: it dropped the atom on up to ten spots of each face (or of one, where they're alike) and put it at 16 random places in the sheet, all within 2.5 Å of the defect's middle, and relaxed 14 ways through, of which 1 had its minima relaxed in DFT. The minima and tops given here were then relaxed in r²SCAN+rVV10, with every atom free and the cell fixed, the tops by a climbing elastic band. The atom was also dropped into the widest channel in r²SCAN+rVV10 itself. The path is the lowest over all those hops, which may be joined through copies by symmetry. Hops that looked far lower than the highest weren't climbed. No path was tried on which the atom stays behind in place of one of the sheet's, so a lower route may exist. The landings and the path were chosen on the coarser k-mesh. In choosing the deepest minimum, two more within 0.15 eV of the lowest were also compared on the finer one.", "lab_check": "The barriers are unchecked, as we found no measured one for a metal's passage through a known opening. Against related measurements, mostly on supported sheets or bulk crystals, r²SCAN+rVV10 missed two of our marks. Taking a top under the free atom's energy plus 0.3 eV as passable, it gave 4 of 5 reported outcomes (3 of them inferred with DFT's help), but not the only one that was blocked, Au at bilayer silica. For K on graphene it gave a binding 46% (0.46 eV) stronger, and a height just over 7% lower, than those on graphite, against marks of 25% and 7%. It met our marks on 6 bond lengths in graphene's holes (1.2% off on average; 4 are EXAFS fits of N-doped carbon powders) and on adatoms' sites and magnetism (5 of 6 right, but not Co's site).", "known_errors": "The search can miss a lower path or minimum. A second one, with other random starts and twice the effort, moved 5 of 58 random cases' barriers by over 0.1 eV: one down by 0.4 eV (53%), and four up by 8 to 14%. Another learned potential led DFT to a barrier over 0.1 eV lower in 2 of 27 (by 4 to 5%), and to such a deeper minimum in 1 of 28 (by 7% of its binding). Cells about twice as large moved 10 barriers by 0.05 eV on average (1.5% of their mean, but 45% of the smallest), and their binding energies by up to 7%, though the cases that depend most on the k-mesh weren't among them. In 4 cases VASP, on the same structures, differed by up to 0.02 eV in the barrier (at most 8%) and up to 0.13 eV in the binding energy (29% of that one).", "definitions": "A minimum counts if the guest has pulled none of the sheet's atoms from its place and lies within 3.3 Å of the defect's axis, or else only where no other was found. A landing is the lowest such one that an atom dropped from that side relaxed into, which can lie within the sheet, or at which the proposed paths stopped at over 2.2 Å from the middle on that side, if the way from there has the same top. A barrier is the path's top over that landing, so it leaves out the energy to get away again afterwards. The binding energy is the free atom's and the empty sheet's, less that of the deepest minimum that counts, which needn't lie on the path. A height is over the sheet's middle plane, as that lies about the atom. The solid metal is antiferromagnetic bcc Cr.", "empty_sheet": {"cell": "W27Se53O1", "unstrained_lattice_constant_A": 3.299, "faces_are_alike": false, "widest_straight_channel_radius_to_the_nuclei_A": 1.84, "cell_moment_muB": {"r²SCAN+rVV10": 0.0, "HSE06+rVV10": 0.0, "rev-vdW-DF2": 0.0, "RPBE": 0.0}, "highest_filled_and_lowest_empty_level_from_the_upper_vacuum_eV": {"r²SCAN+rVV10": [-5.39, -3.72], "HSE06+rVV10": [-5.61, -3.57]}, "about": "This is the lowest form that was found from starts near the plain cut. One whose atoms have hopped to other sites could be lower.", "largest_move_as_the_opening_relaxed_A": 0.24}, "free_atom_moment_muB": {"r²SCAN+rVV10": 6.0, "HSE06+rVV10": 6.0, "rev-vdW-DF2": 6.0, "RPBE": 6.0}, "outcome": "In r²SCAN+rVV10 the cell's moment is 6 μB at the upper landing and 0 at the top, so the barrier assumes that the spin changes freely on the way.", "energies": {"barrier_from_above_eV": {"r²SCAN+rVV10": 2.43, "HSE06+rVV10": 2.96, "rev-vdW-DF2": 1.71, "RPBE": 2.0}, "barrier_from_below_eV": {"r²SCAN+rVV10": 2.21, "HSE06+rVV10": 2.76, "rev-vdW-DF2": 1.49, "RPBE": 1.92}, "binding_energy_eV": {"r²SCAN+rVV10": 1.1, "HSE06+rVV10": 0.93, "rev-vdW-DF2": 1.1, "RPBE": 0.49}, "top_over_the_free_atom_eV": {"r²SCAN+rVV10": 1.33, "HSE06+rVV10": 2.04, "rev-vdW-DF2": 0.61, "RPBE": 1.52}, "deepest_minimum_over_the_solid_metal_eV": {"r²SCAN+rVV10": 2.65}, "top_over_the_solid_metal_eV": {"r²SCAN+rVV10": 5.08}, "deepest_minimum_over_an_adatom_on_the_perfect_sheet_eV": {"r²SCAN+rVV10": -0.21, "HSE06+rVV10": -0.18, "rev-vdW-DF2": -0.21, "RPBE": -0.08}, "top_over_an_adatom_on_the_perfect_sheet_eV": {"r²SCAN+rVV10": 2.22, "HSE06+rVV10": 2.79, "rev-vdW-DF2": 1.5, "RPBE": 1.92}}, "agreement": {"barrier_from_above": "The 4 functionals span 1.25 eV (51% of r²SCAN+rVV10's value), and agree on the sign.", "binding_energy": "The 4 functionals span 0.61 eV (55% of r²SCAN+rVV10's value), and agree on the sign.", "top_over_the_free_atom": "The 4 functionals span 1.43 eV (108% of r²SCAN+rVV10's value), and agree on the sign."}, "rates": {"about": "log₁₀ of the passages a second of an atom at the upper landing, by Arrhenius's law with an assumed, and not calculated, attempt frequency of 10¹³ per second. It leaves out getting away on the far side, and the atom's leaving by easier ways.", "at_100_C": {"r²SCAN+rVV10": -19.8, "HSE06+rVV10": -27.0, "rev-vdW-DF2": -10.1, "RPBE": -14.0, "spread_in_decades": 16.9}, "at_400_C": {"r²SCAN+rVV10": -5.2, "HSE06+rVV10": -9.2, "rev-vdW-DF2": 0.2, "RPBE": -2.0, "spread_in_decades": 9.4}}, "landing_from_above": {"height_A": 2.98, "nearest_neighbours_A": {"O": [2.14], "Se": [2.72, 2.72], "W": [3.09]}, "guest_hirshfeld_moment_muB": 4.92, "guest_bader_charge_e": 0.57, "largest_move_of_a_sheet_atom_A": 0.06, "cell_moment_muB": {"r²SCAN+rVV10": 6.0, "HSE06+rVV10": 6.0, "rev-vdW-DF2": 6.0, "RPBE": 6.0}, "highest_filled_and_lowest_empty_level_from_the_upper_vacuum_eV": {"r²SCAN+rVV10": [-4.04, -3.74], "HSE06+rVV10": [-4.0, -3.58]}}, "landing_from_below": {"height_A": -3.48, "nearest_neighbours_A": {"Se": [2.63, 2.65, 2.65]}, "guest_hirshfeld_moment_muB": 5.0, "guest_bader_charge_e": 0.47, "largest_move_of_a_sheet_atom_A": 0.07, "cell_moment_muB": {"r²SCAN+rVV10": 6.0, "HSE06+rVV10": 6.0, "rev-vdW-DF2": 6.0, "RPBE": 6.0}, "highest_filled_and_lowest_empty_level_from_the_upper_vacuum_eV": {"r²SCAN+rVV10": [-4.2, -3.73], "HSE06+rVV10": [-4.16, -3.6]}}, "top_of_the_path": {"height_A": -1.09, "nearest_neighbours_A": {"W": [2.27, 2.75, 2.8], "Se": [2.31, 2.36, 2.62, 2.68]}, "guest_hirshfeld_moment_muB": 1.71, "guest_bader_charge_e": 0.82, "sheet_bonds_opened": ["Se–W from 2.54 to 3.24 Å", "Se–W from 2.53 to 4.18 Å"], "largest_move_of_a_sheet_atom_A": 0.95, "cell_moment_muB": {"r²SCAN+rVV10": 0.0, "HSE06+rVV10": 0.0, "rev-vdW-DF2": 0.0, "RPBE": 0.0}, "highest_filled_and_lowest_empty_level_from_the_upper_vacuum_eV": {"r²SCAN+rVV10": [-4.84, -4.56], "HSE06+rVV10": [-5.09, -4.48]}, "energy_of_bending_the_sheet_alone_eV": 5.66}, "path": {"about": "From above to below, in r²SCAN+rVV10, without the finer mesh. Energies count from the landing from above, and the images' include the smearing's entropy.", "steps": [{"minimum_eV": 0.0, "height_A": 2.98, "nearest_neighbours_A": {"O": [2.14], "Se": [2.72, 2.72], "W": [3.09]}}, {"hop": "climbed", "top_eV": 0.42, "images_height_A": [2.98, 3.03, 3.02, 3.03, 2.99, 2.91, 2.66, 2.39, 2.2], "images_eV": [0.0, 0.03, 0.04, 0.04, 0.02, 0.01, 0.42, 0.15, 0.07], "images_cell_moment_muB": [6.0, 6.0, 6.0, 6.0, 6.0, 6.0, 6.0, 4.0, 4.0]}, {"minimum_eV": 0.07, "height_A": 2.2, "nearest_neighbours_A": {"O": [1.82], "W": [2.6], "Se": [2.61, 2.61]}}, {"hop": "climbed", "top_eV": 1.98, "images_height_A": [2.2, 2.74, 3.01, 3.03, 2.81, 2.3, 1.96, 1.5, 1.45], "images_eV": [0.07, 0.23, 0.03, 0.03, 0.12, 0.4, 0.86, 1.98, 1.97], "images_cell_moment_muB": [4.0, 6.0, 6.0, 6.0, 6.0, 4.0, 4.0, 4.0, 4.0], "its_dips_relaxed": [{"minimum_eV": 0.0, "height_A": 2.98, "nearest_neighbours_A": {"O": [2.14], "Se": [2.72, 2.72], "W": [3.09]}}]}, {"minimum_eV": 1.97, "height_A": 1.45, "nearest_neighbours_A": {"O": [1.93], "Se": [2.33, 2.64], "W": [2.5, 2.93, 3.05]}}, {"hop": "climbed", "top_eV": 2.32, "images_height_A": [1.45, 2.04, 1.72, 0.63, 0.25, -0.11], "images_eV": [1.97, 0.69, 1.02, 2.32, 2.09, 2.05], "images_cell_moment_muB": [4.0, 4.0, 4.0, 0.0, 0.0, 2.0], "its_dips_relaxed": [{"minimum_eV": 0.0, "height_A": 2.98, "nearest_neighbours_A": {"O": [2.14], "Se": [2.72, 2.73], "W": [3.09]}}]}, {"minimum_eV": 2.05, "height_A": -0.11, "nearest_neighbours_A": {"O": [2.03], "W": [2.3, 2.3, 2.35], "Se": [2.44, 2.44, 2.49, 2.54, 2.54]}}, {"hop": "climbed", "top_eV": 2.36, "images_height_A": [-0.11, -0.35, -0.54, -1.09, -1.77, -2.84, -3.82, -3.8, -3.48], "images_eV": [2.05, 2.06, 2.15, 2.36, 1.65, 0.89, 0.39, 0.38, 0.23], "images_cell_moment_muB": [2.0, 0.0, 0.0, 0.0, 2.0, 4.0, 6.0, 6.0, 6.0]}, {"minimum_eV": 0.23, "height_A": -3.48, "nearest_neighbours_A": {"Se": [2.63, 2.65, 2.65]}}], "crosses_this_far_from_the_axis_A": 1.8}, "structures": {"about": "Cartesian positions in Å, from r²SCAN+rVV10, of the guest and of 24 of the sheet's atoms about its way.", "cell": [[14.846, 8.572, 0.0], [-14.846, 8.572, 0.0], [0.0, 0.0, 17.0]], "empty": ["W 3.28 -1.89 -0.03", "W 1.55 0.89 -0.09", "Se 3.20 0.01 1.63", "Se 3.30 0.01 -1.69", "W -1.55 0.89 -0.09", "O 0.00 0.00 0.94", "Se 0.00 0.00 -1.90", "W -3.29 3.79 0.00", "Se -1.61 2.77 1.63", "Se -1.66 2.85 -1.69", "W 0.00 3.79 -0.03", "Se 1.61 2.77 1.63", "Se 1.66 2.85 -1.69", "Se 0.00 5.67 1.67", "W 3.29 3.79 0.00", "W -3.28 -1.89 -0.03", "Se -1.59 -2.78 1.63", "Se -1.64 -2.86 -1.69", "W 0.00 -1.79 -0.09", "Se 1.59 -2.78 1.63", "Se 1.64 -2.86 -1.69", "W -4.93 0.96 0.00", "Se -3.20 0.01 1.63", "Se -3.30 0.01 -1.69"], "landing_from_above": ["Cr -0.84 0.49 2.89", "W 3.28 -1.89 -0.03", "W 1.56 0.89 -0.10", "Se 3.21 0.00 1.63", "Se 3.30 0.02 -1.70", "W -1.56 0.90 -0.08", "O 0.02 -0.01 1.00", "Se -0.01 0.01 -1.88", "W -3.30 3.79 0.00", "Se -1.60 2.79 1.67", "Se -1.66 2.85 -1.68", "W 0.00 3.78 -0.02", "Se 1.61 2.76 1.64", "Se 1.66 2.85 -1.69", "Se 0.00 5.68 1.67", "W 3.29 3.79 0.00", "W -3.28 -1.89 -0.02", "Se -1.59 -2.78 1.64", "Se -1.64 -2.86 -1.69", "W 0.01 -1.80 -0.10", "Se 1.60 -2.78 1.63", "Se 1.64 -2.87 -1.70", "W -4.93 0.96 0.00", "Se -3.22 -0.01 1.67", "Se -3.30 0.02 -1.68"], "landing_from_below": ["Cr -1.75 1.01 -3.59", "W 3.28 -1.89 -0.03", "W 1.55 0.90 -0.10", "Se 3.19 0.01 1.63", "Se 3.31 0.01 -1.69", "W -1.55 0.90 -0.13", "O -0.01 0.00 0.91", "Se 0.04 -0.02 -1.96", "W -3.30 3.79 0.00", "Se -1.61 2.75 1.60", "Se -1.66 2.88 -1.73", "W 0.01 3.78 -0.03", "Se 1.61 2.77 1.62", "Se 1.67 2.85 -1.70", "Se 0.00 5.67 1.67", "W 3.30 3.79 0.01", "W -3.27 -1.90 -0.03", "Se -1.59 -2.77 1.63", "Se -1.63 -2.88 -1.70", "W 0.00 -1.79 -0.10", "Se 1.59 -2.77 1.63", "Se 1.64 -2.87 -1.69", "W -4.93 0.96 0.00", "Se -3.19 0.02 1.60", "Se -3.33 0.00 -1.73"], "top_of_the_path": ["Cr -0.82 1.57 -1.14", "W 3.32 -1.94 -0.02", "W 1.66 0.71 -0.14", "Se 3.25 -0.03 1.65", "Se 3.39 -0.06 -1.75", "W -1.42 0.33 0.66", "O 0.30 -0.33 1.12", "Se 0.27 -0.33 -2.02", "W -3.40 3.93 -0.12", "Se -1.63 2.80 1.35", "Se -1.81 3.41 -2.12", "W -0.08 4.05 -0.22", "Se 1.47 2.75 1.45", "Se 1.51 2.74 -1.78", "Se -0.02 5.74 1.62", "W 3.21 3.76 -0.08", "W -3.27 -1.87 0.13", "Se -1.56 -2.83 1.73", "Se -1.66 -2.87 -1.60", "W 0.14 -2.02 -0.05", "Se 1.72 -2.90 1.69", "Se 1.73 -2.99 -1.71", "W -4.96 1.02 0.06", "Se -3.49 -0.01 1.96", "Se -3.02 0.18 -1.38"]}, "run_times": ["relaxation with r²SCAN+rVV10 in our DFT code (3 atoms): 8 s on 8 vCPUs (AMD EPYC).", "starting structures, relaxed by the learned potential PET-MAD-S 1.6 (81 atoms): 41 s on 4 vCPUs (AMD EPYC).", "r²SCAN+rVV10 relaxations in our DFT code, with searches for lower electronic states, 19 runs (81 to 82 atoms): 166 to 2,024 s each on 16 vCPUs (AMD EPYC, Intel Xeon, Intel Xeon 6975P-C, Intel Xeon Platinum 8488C).", "a search for resting places and paths, by the learned potential PET-MAD-S 1.6 (82 atoms): 2,081 s on 8 vCPUs (Intel Xeon).", "r²SCAN+rVV10 climbing elastic band in our DFT code, with a search for lower electronic states at its top, 4 runs (82 atoms): 4,894 to 7,325 s each on 16 vCPUs (Intel Xeon).", "single points in our DFT code, with searches for lower electronic states, by r²SCAN+rVV10, rev-vdW-DF2, RPBE, 7 runs (1 to 82 atoms): 54 to 3,626 s each on 16 vCPUs (AMD EPYC, AMD EPYC 9755, Intel Xeon, Intel Xeon Platinum 8488C).", "HSE06+rVV10 single point in our DFT code, started from r²SCAN+rVV10's, with searches for lower electronic states, 3 runs (82 atoms): 57 to 95 s each on one H100.", "single points in our DFT code, with searches for lower electronic states, by r²SCAN+rVV10 (81 atoms): 516 s on 16 vCPUs (Intel Xeon).", "HSE06+rVV10 single point in our DFT code, started from r²SCAN+rVV10's, with searches for lower electronic states, 2 runs (1 to 81 atoms): 17 to 51 s each on one H200.", "r²SCAN+rVV10 relaxation of the solid metal in our DFT code (2 atoms): 28 s on 8 vCPUs (AMD EPYC)."]}